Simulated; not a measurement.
{"material": "amorphous SiO₂/largely crystalline HfO₂ with an oxide layer of 50% Ag and 50% Y, at 10.9×10¹⁴ cations/cm²", "family": "thinner and thicker dipole layers between amorphous silica and largely crystalline hafnia", "design": {"dopant": "Ag", "codopant": "Y", "share": 50, "cations": 12}, "added_cations_1e14_per_cm2": {"Ag": 5.44, "Y": 5.44}, "method": "Learned potentials made this structure. NEP89 quenched the two films, and PET-MAD relaxed them, and then, with every mass set to 25 u, melted the middle of the stack at 5000 K, held it at 3200 K for 4.5 ps, cooled it to 1400 K in 9 ps and then to 100 K, and relaxed it. r²SCAN at 500 eV (PAW, Γ point, dipole correction) then relaxed it for up to 12 steps, towards 0.12 eV/Å. Atoms tagged 0 stayed where the potentials put them, and those tagged 2 moved as one body. The undoped stacks' and crystalline oxides' values were calculated beforehand in the DFT code, with the same PAW files. A threshold shift is the vacuum step of a blank, which is the same stack with a layer of HfO₂, less this stack's. The blank's layer has as many cations as this one. What HSE06 adds to the blank is taken from a blank with eight. No cell was tested for whether bonds still join the silica to the hafnia.", "check_against_measurements": "At this dose the method failed its check. With La, Al and Y, mean shifts from the blank were 0.37 V off, where predicting no shift gives 0.29, though the three came out in the measured order. From the stack with no layer, which wasn't the check's zero, they were 0.20 V off. The measured values were interpolated or scaled from other doses, and the other elements and quantities are unchecked at this one. No measured shift was compared for Ag. Measured with Y alone, in other stacks: −0.14 V for 0.1 nm of its oxide, and −0.22 V for 0.7 nm (Zheng et al., IEEE Transactions on Electron Devices, 2022).", "limits": "There is no silicon channel, gate metal or fixed charge, and the layer was put at the interface by hand. The potentials have no explicit long-range electrostatics. PET-MAD's energies favour large dipoles more than r²SCAN's do, so it probably exaggerates differences between layers. The slab's free faces can set its gap. The melt's height is fixed by an assumed volume for each oxide, which the added thickness mostly repeats.", "note": "This is one small glass. Its step scatters from glass to glass by 0.6 to 1.2 V, depending on the layer, so only the mean of many is a prediction. A state's shares are as the DFT code divides it among the atoms, and another division would give other shares.", "zero_of_the_shifts": "The blank only adds HfO₂ to HfO₂, which should shift nothing, yet its vacuum step lies 0.41 ± 0.05 V from that of the stack with no layer, for an unknown cause. So the zero of these shifts is unsure by about that much, and those from the blank were mostly more negative than the measured ones.", "threshold_shift_of_all_cells_V": {"mean": -1.019, "standard_error": 0.088, "cells": 117, "mean_from_the_stack_with_no_layer": -0.579}, "r2SCAN": {"vacuum_step_hafnia_less_silica_eV": -0.438, "slab_gap_eV": 2.86, "highest_filled_state_shares": {"O": 0.5, "Si": 0.01, "Hf": 0.03, "Y": 0.01, "Ag": 0.46}, "lowest_empty_state_shares": {"O": 0.5, "Si": 0.06, "Hf": 0.04, "Y": 0.02, "Ag": 0.38}, "threshold_shift_V": -1.235, "largest_force_left_eV_per_angstrom": 1.3, "dopants": {"Ag": {"effective_coordination_number": 3.71, "oxygen_bond_angstrom": 2.376, "share_of_its_oxygens_on_Si": 0.65, "share_of_its_oxygens_on_Hf": 0.39}, "Y": {"effective_coordination_number": 5.43, "oxygen_bond_angstrom": 2.273, "share_of_its_oxygens_on_Si": 0.35, "share_of_its_oxygens_on_Hf": 0.65}}, "Si_O_Si_bridges": 42, "oxygens_on_one_Si": 12, "O_O_bonds": 0}, "structure_from_the_learned_potentials": {"cell_angstrom": [10.5, 10.5, 30.0], "elements": "O O O O O Si Si O Si Si Si Si O O O O O O Si O O O Si O Si Si O Si Si O O O O O O Si O O O O Si O O O O Si Si Si O O O Si Si Si O O O O O O O Si O O O Si O O Si Si O O Hf O O O Hf Hf O O O O Hf O O Hf O O Hf O Hf O O O Hf O O O O O Hf Hf O O O O O O O Hf O O O O O O O Hf Hf Hf Hf O O O O O Hf O O Hf Hf O O Hf Hf O O Hf Hf O Hf Hf O O O Y O Y O Ag O Y Ag O Ag O O O Y Ag Y O O Y Ag O Ag O", "tags": "000111011101001011000011101100111010001100010100101011000010011110001111122112112121112111222211122221122222211211121122211122222212112112111221111111111111111111111111", "positions_angstrom": [[0.65, 7.372, 8.707], [7.923, 1.244, 8.936], [8.606, 9.774, 5.923], [9.96, 9.539, 19.734], [3.123, 6.381, 13.99], [7.932, 6.781, 10.079], [7.054, 9.508, 6.365], [6.848, 7.1, 11.247], [8.058, 2.814, 9.347], [6.494, 8.053, 12.583], [3.577, 5.791, 7.298], [6.22, 6.486, 15.335], [9.646, 9.429, 8.23], [1.666, 3.479, 5.371], [9.002, 8.014, 10.223], [0.365, 2.667, 7.469], [9.737, 4.316, 12.269], [2.187, 6.21, 11.448], [6.63, 6.561, 7.101], [2.725, 1.775, 6.992], [2.504, 6.864, 6.698], [7.392, 6.573, 8.545], [1.011, 1.226, 13.1], [1.2, 1.273, 11.477], [6.59, 2.263, 12.09], [6.426, 0.661, 8.673], [5.535, 0.258, 9.909], [9.923, 4.364, 10.686], [10.016, 9.482, 6.662], [9.395, 3.806, 5.598], [9.456, 2.936, 10.095], [8.805, 5.442, 10.242], [3.46, 4.007, 10.853], [0.58, 0.2, 6.479], [6.374, 3.444, 13.205], [1.262, 1.297, 7.482], [8.175, 3.65, 7.911], [7.003, 2.709, 5.672], [6.85, 2.945, 10.513], [7.797, 1.334, 12.572], [0.353, 3.848, 6.322], [1.536, 0.612, 8.911], [5.041, 6.431, 7.389], [3.233, 10.282, 10.903], [3.737, 4.37, 6.552], [1.837, 6.444, 13.03], [5.783, 1.675, 5.981], [3.136, 2.977, 5.987], [5.179, 1.368, 12.089], [4.432, 2.27, 5.254], [0.972, 7.756, 13.27], [7.929, 3.869, 6.324], [2.417, 5.064, 10.279], [1.72, 0.145, 10.453], [6.676, 9.743, 7.938], [6.801, 7.912, 6.196], [5.627, 1.62, 7.615], [6.175, 0.134, 5.539], [6.003, 7.071, 13.802], [0.434, 5.36, 6.939], [0.163, 8.031, 6.246], [10.302, 8.541, 9.42], [0.714, 9.349, 10.488], [7.722, 8.901, 13.142], [5.322, 9.116, 12.05], [0.928, 6.899, 7.152], [2.892, 5.455, 8.729], [7.207, 5.324, 6.214], [4.796, 10.472, 11.335], [10.358, 4.039, 13.718], [0.879, 4.567, 10.071], [0.759, 2.699, 13.689], [3.365, 7.342, 18.995], [1.559, 0.158, 22.733], [10.303, 8.264, 24.743], [4.815, 8.813, 19.283], [4.866, 4.566, 17.535], [3.306, 1.575, 23.217], [7.064, 9.434, 20.138], [8.301, 6.852, 18.723], [6.808, 0.205, 24.688], [9.194, 3.898, 14.813], [10.304, 6.824, 23.22], [1.781, 3.556, 20.001], [5.112, 0.662, 16.139], [5.461, 5.234, 20.659], [5.055, 7.938, 22.93], [5.443, 6.256, 18.901], [1.301, 5.436, 20.511], [1.429, 6.485, 18.886], [5.056, 9.411, 24.318], [8.566, 5.41, 22.734], [3.305, 0.206, 24.69], [8.552, 7.936, 22.932], [5.317, 0.047, 20.52], [7.165, 4.355, 20.401], [4.47, 3.913, 19.517], [6.802, 8.264, 24.746], [5.055, 2.689, 22.926], [6.807, 5.454, 24.689], [5.056, 4.161, 24.317], [3.246, 2.313, 19.164], [3.282, 6.403, 20.85], [10.308, 5.455, 24.693], [3.306, 5.456, 24.691], [3.306, 8.266, 24.744], [8.566, 0.158, 22.734], [1.558, 5.408, 22.734], [10.308, 0.204, 24.691], [7.162, 3.665, 15.082], [2.144, 8.918, 19.138], [8.556, 2.687, 22.931], [6.765, 6.796, 21.158], [10.294, 6.652, 21.17], [7.594, 1.72, 15.548], [1.555, 7.936, 22.933], [10.269, 1.45, 21.067], [10.403, 2.636, 19.198], [3.304, 6.826, 23.219], [6.803, 6.825, 23.22], [1.556, 9.411, 24.319], [9.886, 4.578, 19.681], [3.516, 3.114, 17.264], [2.265, 0.584, 13.895], [5.06, 0.162, 22.733], [10.307, 3.014, 24.741], [8.556, 9.41, 24.319], [6.804, 3.015, 24.743], [1.558, 2.687, 22.93], [1.558, 4.16, 24.318], [8.483, 5.846, 20.548], [3.308, 3.014, 24.743], [6.773, 1.28, 21.147], [6.525, 1.17, 17.297], [6.805, 1.577, 23.218], [1.483, 1.317, 18.798], [10.018, 9.736, 16.045], [8.559, 4.16, 24.318], [6.649, 8.164, 18.471], [2.095, 8.278, 16.415], [8.553, 0.3, 20.458], [10.307, 1.573, 23.217], [5.057, 5.411, 22.732], [5.106, 1.214, 18.892], [10.368, 3.34, 17.334], [0.247, 8.376, 17.94], [5.328, 5.074, 15.472], [8.381, 10.491, 14.461], [7.226, 9.818, 17.493], [3.834, 9.538, 16.464], [6.024, 7.536, 16.532], [1.981, 6.131, 15.936], [4.398, 4.748, 12.89], [6.607, 3.476, 17.106], [8.749, 10.257, 11.287], [8.635, 1.591, 18.93], [0.946, 5.24, 13.905], [3.412, 1.08, 20.91], [1.183, 9.303, 14.69], [3.046, 1.73, 15.619], [1.381, 10.357, 20.507], [10.286, 0.21, 13.424], [10.468, 6.59, 16.587], [9.14, 5.176, 17.218], [10.378, 1.31, 16.538], [7.662, 5.709, 15.53], [4.397, 2.856, 9.317], [3.503, 6.037, 17.398]]}, "structure_after_r2SCAN": {"cell_angstrom": [10.5, 10.5, 30.0], "elements": "O O O O O Si Si O Si Si Si Si O O O O O O Si O O O Si O Si Si O Si Si O O O O O O Si O O O O Si O O O O Si Si Si O O O Si Si Si O O O O O O O Si O O O Si O O Si Si O O Hf O O O Hf Hf O O O O Hf O O Hf O O Hf O Hf O O O Hf O O O O O Hf Hf O O O O O O O Hf O O O O O O O Hf Hf Hf Hf O O O O O Hf O O Hf Hf O O Hf Hf O O Hf Hf O Hf Hf O O O Y O Y O Ag O Y Ag O Ag O O O Y Ag Y O O Y Ag O Ag O", "tags": "000111011101001011000011101100111010001100010100101011000010011110001111122112112121112111222211122221122222211211121122211122222212112112111221111111111111111111111111", "positions_angstrom": [[0.65, 7.372, 8.707], [7.923, 1.244, 8.936], [8.606, 9.774, 5.923], [10.132, 10.208, 19.367], [3.1, 6.464, 14.067], [7.931, 6.834, 10.054], [7.054, 9.508, 6.365], [6.774, 7.343, 11.044], [8.073, 2.816, 9.318], [6.51, 8.296, 12.374], [3.577, 5.791, 7.298], [6.402, 6.816, 14.89], [9.646, 9.429, 8.23], [1.666, 3.479, 5.371], [9.056, 7.993, 10.221], [0.365, 2.667, 7.469], [9.664, 4.091, 12.254], [2.492, 6.314, 11.397], [6.63, 6.561, 7.101], [2.725, 1.775, 6.992], [2.504, 6.864, 6.698], [7.392, 6.573, 8.545], [1.028, 1.196, 13.102], [1.143, 1.341, 11.465], [6.578, 2.37, 11.961], [6.426, 0.661, 8.673], [5.443, 0.352, 9.848], [9.876, 4.393, 10.696], [10.016, 9.482, 6.662], [9.395, 3.806, 5.598], [9.504, 2.993, 9.986], [8.702, 5.458, 10.375], [3.361, 3.924, 10.842], [0.58, 0.2, 6.479], [6.431, 3.63, 12.983], [1.262, 1.297, 7.482], [8.175, 3.65, 7.911], [7.003, 2.709, 5.672], [6.83, 3.028, 10.39], [7.721, 1.368, 12.381], [0.353, 3.848, 6.322], [1.536, 0.612, 8.911], [5.041, 6.431, 7.389], [3.192, 10.384, 10.91], [3.737, 4.37, 6.552], [1.955, 6.567, 12.938], [5.783, 1.675, 5.981], [3.136, 2.977, 5.987], [5.095, 1.597, 11.977], [4.432, 2.27, 5.254], [1.1, 7.894, 12.982], [7.929, 3.869, 6.324], [2.441, 5.108, 10.291], [1.68, 0.198, 10.464], [6.676, 9.743, 7.938], [6.801, 7.912, 6.196], [5.627, 1.62, 7.615], [6.175, 0.134, 5.539], [5.865, 7.269, 13.443], [0.434, 5.36, 6.939], [0.163, 8.031, 6.246], [10.32, 8.552, 9.419], [0.715, 9.38, 10.477], [7.771, 9.001, 13.041], [5.338, 9.371, 12.001], [0.928, 6.899, 7.152], [2.892, 5.455, 8.729], [7.207, 5.324, 6.214], [4.737, 10.67, 11.296], [10.482, 4.081, 13.618], [0.835, 4.789, 10.196], [0.806, 2.684, 13.746], [3.523, 8.09, 18.164], [1.817, 0.886, 22.143], [10.561, 8.991, 24.153], [5.05, 9.396, 18.732], [5.174, 5.092, 17.111], [3.564, 2.302, 22.626], [7.31, 10.256, 19.331], [8.663, 7.515, 18.145], [7.065, 0.933, 24.098], [9.402, 4.212, 14.798], [10.562, 7.551, 22.629], [2.037, 4.193, 19.497], [5.32, 1.407, 15.593], [5.655, 5.964, 20.1], [5.312, 8.666, 22.339], [5.833, 6.818, 18.291], [1.646, 6.101, 19.968], [1.684, 6.883, 18.186], [5.313, 10.139, 23.728], [8.824, 6.137, 22.144], [3.563, 0.933, 24.099], [8.81, 8.663, 22.342], [5.549, 0.675, 19.97], [7.365, 5.026, 19.969], [4.76, 4.48, 19.066], [7.059, 8.992, 24.156], [5.313, 3.417, 22.336], [7.065, 6.182, 24.098], [5.313, 4.888, 23.726], [3.485, 2.943, 18.653], [3.557, 6.984, 20.202], [10.566, 6.182, 24.103], [3.563, 6.184, 24.101], [3.564, 8.993, 24.154], [8.824, 0.886, 22.144], [1.816, 6.136, 22.144], [10.565, 0.931, 24.101], [7.374, 3.982, 14.73], [2.194, 9.33, 18.971], [8.814, 3.414, 22.341], [7.034, 7.538, 20.535], [10.584, 7.325, 20.542], [7.928, 2.061, 15.183], [1.813, 8.664, 22.342], [10.517, 2.224, 20.47], [10.745, 3.359, 18.588], [3.562, 7.553, 22.628], [7.061, 7.553, 22.629], [1.814, 10.138, 23.728], [10.071, 5.193, 19.133], [3.592, 3.849, 16.768], [2.307, 0.573, 13.857], [5.318, 0.89, 22.143], [10.565, 3.742, 24.15], [8.814, 10.137, 23.728], [7.062, 3.743, 24.152], [1.816, 3.414, 22.339], [1.816, 4.888, 23.728], [8.736, 6.456, 20.01], [3.566, 3.742, 24.153], [6.998, 1.959, 20.549], [6.747, 1.678, 16.826], [7.062, 2.304, 22.628], [1.755, 1.931, 18.209], [10.227, 10.023, 16.02], [8.817, 4.888, 23.728], [6.888, 8.688, 17.934], [2.607, 8.746, 16.426], [8.807, 1.094, 19.871], [10.565, 2.301, 22.626], [5.314, 6.138, 22.142], [5.264, 1.798, 18.34], [11.164, 4.34, 16.82], [0.315, 8.77, 17.799], [5.603, 5.368, 15.092], [8.424, 10.525, 14.52], [7.381, 10.254, 16.723], [4.096, 10.224, 16.009], [6.37, 7.945, 16.028], [2.053, 5.836, 16.003], [4.279, 4.714, 12.945], [6.846, 3.853, 16.717], [8.911, 10.344, 11.313], [9.023, 2.262, 18.235], [1.032, 5.288, 13.585], [3.647, 1.738, 20.372], [1.266, 9.157, 14.684], [3.192, 2.28, 15.163], [1.592, 11.042, 19.981], [10.31, 0.184, 13.388], [10.776, 7.224, 15.928], [9.402, 5.817, 16.587], [10.775, 1.751, 16.155], [7.883, 6.111, 14.93], [4.312, 2.808, 9.312], [3.863, 6.533, 16.867]]}, "run_times": ["melt and quench of 2 cells with the learned potential PET-MAD, 64 runs (168 atoms): 2,908 to 5,626 s each on 4 vCPUs (AMD EPYC, Intel Xeon).", "r²SCAN relaxation, 120 runs (168 atoms): 112 to 866 s each on 16 vCPUs (AMD EPYC, Intel Xeon).", "HSE06 single point, 4 runs (168 atoms): 666 to 1,757 s each on 16 vCPUs (AMD EPYC, Intel Xeon)."]}